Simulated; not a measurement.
{"formula": "BiInO3", "space_group": "Pna2_1", "property": "spin–orbit splittings at the band edges", "method": {"name": "r²SCAN with spin–orbit coupling", "program": "dft", "known_error": "In our tests on 11 semiconductors with no atom heavier than tellurium, r²SCAN's split-off energies were typically 5% under the measured ones (in Carrier and Wei, arXiv:cond-mat/0403409), while its gaps are usually too narrow, and its spin splittings have had only one test against measurement (Sakano et al., arXiv:1205.3005)."}, "notes": ["The bands, and so the gap, were made self-consistent with spin–orbit coupling, with no atom moved.", "Coordinates of k are in the reciprocal axes of the conventional cell.", "The remaining notes are on the crystal's structure and ground state.", "With spin–orbit coupling a gap in r²SCAN is usually too narrow, so it needn't be nearer the real one than the gap without."], "structure": {"cell": {"a": 5.964, "b": 5.624, "c": 8.437}, "sites": [["Bi", "4a", 0.062, 0.0049, 0], ["In", "4a", 0.0023, 0.5024, 0.2208], ["O", "4a", 0.0457, 0.6109, 0.4619], ["O", "4a", 0.1671, 0.163, 0.2253], ["O", "4a", 0.2046, 0.1971, 0.6427]], "relaxed_in": "r²SCAN", "starting_structure": "a calculated one from the Materials Project"}, "values": {"r²SCAN_gap_without_the_coupling_eV": 3.47, "r²SCAN_gap_with_the_coupling_eV": 3.06, "valence_top_at": "zone-boundary point k = (0, 0.5, 0.5)", "conduction_bottom_at": "near k = (0.5, 0.47, 0.34)", "valence_spin_splitting_meV": 0, "conduction_spin_splitting_meV": 29}, "ground_state": {"method": "r²SCAN", "program": "dft", "energy_above_hull_meV_per_atom": 29, "magnetic_order": "none"}, "notes_on_the_results": {"notes": ["Without the coupling, neither edge is a threefold level that lies clear of the other bands, so no split-off energy is given.", "Spins at the valence edge: the band's two branches lie within 1 meV of each other. At the zone-boundary point k = (0, 0.5, 0.5) the level is fourfold, or nearly, so no one Rashba coefficient describes it.", "Spins at the conduction edge: the band's two branches lie 29 meV apart. The edge lies 0.121 Å⁻¹ from the zone-boundary point k = (0.5, 0.5, 0.5), where time reversal makes them meet, and 43 meV lower than the band there. That is more than the splitting, so the edge has been moved by something else, and no Rashba coefficient describes it.", "The remaining notes are on the crystal's structure and ground state.", "Without spin–orbit coupling, a wide gap in r²SCAN of an oxide of Bi is typically within about 10% of the measured edge of absorption."]}, "run_times": {"this_property": ["r²SCAN+SOC single point with band energies (20 atoms, 36 k-points, with a search for the band edges): 10 min on 16 vCPUs (AMD EPYC)."]}}